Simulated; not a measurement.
{"formula": "Ag2VO2(AsO4)", "space_group": "P-1", "property": "point defect", "of": {"defect": "Mo on V's site"}, "method": {"name": "HSE06 supercell at one k-point, with the atoms held where r²SCAN left them after a search in PBEsol, and corrected for its size", "program": "VASP 6.6.1, with our DFT code for the band gap and the permittivities, and pydefect 0.10.1 for the correction"}, "notes": ["Charges from +1 to −1 were calculated, in a supercell of 100 atoms whose images lie 9.8 Å apart. There, at one mean-value k-point, away from Γ, VASP relaxed ten defect structures with PBEsol, and then, with r²SCAN, the best at each charge that the defect held. A relaxation stops, often at its first step in the second functional, once it is predicted to gain under 4 meV more in the first or 8 meV in the second, and that gain is counted. One that runs out of steps may have up to 50 meV left. The size correction (after Kumagai and Oba) uses a static permittivity of 9 to 27 by axis.", "Only the nearest neighbours are listed, so longer bonds may be left out.", "In such a compound of V, HSE06's gap may be too wide as well as too narrow, and the levels' depths err with it.", "The remaining notes are on the crystal's structure and ground state.", "r²SCAN puts Cu's and Ag's filled d levels too high, so such a compound's gap is typically 0.8 to 1.5 eV too narrow, and can close."], "caution": "Some of these results are doubtful; see the notes after them.", "values": {"host_band_gap_eV": 2.91, "stable_charges": [1, 0], "transition_levels": [{"charges": "+1/0", "above_valence_band_eV": 1.57, "below_conduction_band_eV": 1.34}]}, "structure": {"cell": {"a": 6.424, "b": 6.376, "c": 7.098, "alpha": 92.69, "beta": 115.85, "gamma": 89.47}, "sites": [["Ag", "2i", 0.1098, 0.3851, 0.2106], ["Ag", "2i", 0.3136, 0.5956, 0.6514], ["V", "2i", 0.1196, 0.08, 0.7296], ["As", "2i", 0.3461, 0.8504, 0.1906], ["O", "2i", 0.0022, 0.7952, 0.4999], ["O", "2i", 0.1653, 0.9966, 0.2579], ["O", "2i", 0.2103, 0.2685, 0.9083], ["O", "2i", 0.2259, 0.8114, 0.926], ["O", "2i", 0.3963, 0.6191, 0.3075], ["O", "2i", 0.4075, 0.0053, 0.7201]], "relaxed_in": "r²SCAN", "starting_structure": "a calculated one from the Materials Project"}, "ground_state": {"method": "r²SCAN", "program": "our DFT code", "energy_above_hull_meV_per_atom": 1, "magnetic_order": "none"}, "notes_on_the_results": {"notes": ["VASP then ran HSE06 on two of the defect's structures and on the perfect cell, with the atoms held. Those are the states that were stable in r²SCAN or might become so, with any other spin that lay lowest in PBEsol but that neither of the two could hold, and the hybrid hasn't tested any other charge. The valence-band top is the perfect cell's highest level, moved by r²SCAN's step from its k-point to the true top, and the gap of 2.9 eV is HSE06's by our DFT code.", "As the Fermi level rises through the gap, the defect's charge goes from +1 to 0. (+1/0) lies 1.57 eV above the valence-band top and 1.34 eV below the conduction-band bottom. No negative state was found to be stable in the gap.", "Counting from the valence-band top, the study from r²SCAN's energies, in the same gap, has (+1/0) at 1.97 eV.", "At a charge of +1, it has 4 O at 1.70 to 1.96 Å, where V had 4 O at 1.62 to 1.94 Å. At a charge of 0, with one unpaired electron and 84% of the atoms' spin on one V, it has 5 O at 1.74 to 2.01 Å, where V had 4 O at 1.62 to 1.94 Å.", "At a charge of 0, HSE06 leaves a force of 1.2 eV/Å, net of any in the perfect cell, on an atom, so that state might gain up to some tenths of an eV by relaxing.", "Where Mo has a partly filled d or f shell, its levels are less sure, since its structures and spins come from semilocal functionals, and a hybrid too can misplace such a shell. At a charge of −1 the extra electrons spread widely from each of the search's usual starting structures that settled in PBEsol, whose conduction band lies too low. So four distorted starting structures were relaxed again at a k-point where that band lies 0.15 eV higher. None gave a settled structure with those electrons localised in the gap. A DX centre isn't ruled out.", "The remaining notes are on the crystal's structure and ground state.", "The crystal's relaxation moved far from the starting structure."], "on_the_method": {"known_error": "Twenty donors' levels were 0.13 eV from measured ones on average, but the eight deeper than 0.1 eV were 0.3 off and the worst 1.2."}}, "run_times": {"this_property": ["Our DFT code, r²SCAN single point (20 atoms, 36 k-points): 11 s on 4 vCPUs (AMD EPYC).", "Our DFT code, HSE06 single point with band energies (20 atoms, 36 k-points, bands at 8 k-points): 3.4 min on 16 vCPUs (AMD EPYC).", "Our DFT code, r²SCAN single point with band energies (20 atoms, 72 k-points, bands at 4 k-points): 10 s on 16 vCPUs (AMD EPYC).", "Our DFT code, r²SCAN DFPT Γ-point phonons, permittivity and Born charges with their ground state (20 atoms, 72 k-points, further k-points of its own for the field's response): 2.2 min on 16 vCPUs (AMD EPYC).", "Our DFT code, r²SCAN DFPT Γ-point phonons with their ground state (20 atoms, 240 k-points): 4.2 min on 16 vCPUs (AMD EPYC).", "pydefect, finite-size charge corrections, 10 runs: 2 to 3 s each on 4 vCPUs (AMD EPYC), summing to 29 s.", "Its runs, timed or not, include those on the perfect crystal, and the semilocal search for the defect's structures."]}}